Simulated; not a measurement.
{"film": "HfN", "face": "HfN(100)", "precursor": "Hf(CH3)2Cp2", "co_reactants": ["N2H4"], "abbreviations": {"CpH": "cyclopentadiene, C5H6", "Cp": "cyclopentadienyl, C5H5"}, "about": "A calculated cycle of thermal atomic layer deposition (ALD), in growth on one face of the film itself, so it says nothing of nucleation on another material. Its values are calculated, and use a measurement only where they say so. The precursor and the process may never have been tried, and volatility wasn't calculated. * marks an adsorbed species, (g) a gas and (s) a solid. Formulas show which atoms are joined, and no multiple bonds.", "caveat": "In rev-vdW-DF2's tests of this slab with Cl, CO and an adatom, a finer k-mesh than the energies' moved an energy of adsorption by up to 0.02 eV (1.1%), a wider cell (where the site was the same) by 0.01 eV (0.6%), and more held layers by 0.07 eV (3.0%), where the percentages are of those energies' mean size. Its low work function can bring the program's warning of density in the vacuum, but 7.5 Å more vacuum moved the energies of NH₃, NH₂ and Br by at most 0.001 eV (0.1% of their binding). Vibrations are taken on a rigid slab, so by the reduced mass the stretch of a bond to one of its N, other than H's, can be a quarter or more too low.", "series": ["Thermal ALD on HfN(100) with N2H4, in which the metal's precursor changes", "Thermal ALD on HfN(100) from Hf(CH3)2Cp2, in which the co-reactant changes", "Thermal ALD from Hf(CH3)2Cp2 and N2H4, in which the film or its face changes"], "conditions": "Hf(CH3)2Cp2 at 10 Pa for 2 s, then N2H4 at 100 Pa for 10 s, each followed by 5 s in vacuum.", "method": {"slab": "The slab was cut from the crystal at rev-vdW-DF2's lattice (a = 4.529 Å), and is 6.9 Å thick, with its lowest 50% of atoms held and Hf and N outermost. In rev-vdW-DF2 it had the lowest surface energy of 6 endings with the film's own formula, of 6 low-index faces that aren't polar, each in its smallest cell.", "dft": "Plane-wave PAW DFT in our DFT code. Each adsorbed fragment and each step was calculated alone on a slab about 11 to 14 Å wide. Learned potentials proposed poses and paths, and rev-vdW-DF2 gave the structures and the adsorbates' harmonic vibrations. r²SCAN+rVV10, optB88-vdW and RPBE are single points on those. optB88-vdW is close kin to rev-vdW-DF2, so their agreement shows little. RPBE has no dispersion, and can leave a molecule unbound on those structures, which acts as a false barrier to its landing, so its kinetics means little for bulky precursors.", "network": "The steps were listed by rule: the loss of each ligand, the scissions of small fragments, chosen transfers of H and of ligands, and the ways to volatile products. A step outside that list may be faster. A metal complex or silane that any of our cycles doses is taken only in the pose in which it lands, even where a step makes it on the face. Some have a form that is lower by 0.2 to about 2 eV, so such a step can be far too slow. A larger ligand breaks down only by the one or two routes that a rough search with the learned potential PET-MAD found easiest, and takes H in one order. That choice matters: for one Ru precursor, adding other cycles' carbon fragments cut the growth 7 to 600 times, and the precursor's own deposition thousands of times. On a nitride the metal can also take one NH3, or a fragment of it, which may have fewer H as ligands leave. It keeps that while its other ligands leave in one assumed order. The metal and its N then join a nitride as at a kink, bare or with one adsorbed O, or in the further run with one halogen, and nitrides can grow in every run. No N bridges two adsorbed metal atoms, and the slab's own N can be bonded to, but leaves only by way of the solid. An amine or a hydrazine gives the metal N only by breaking on the face. For crowding, species with only N, H and the metal count as a co-reactant's, whichever reactant brought their N.", "rates": "Harmonic transition-state theory, on the adsorbates' own modes less a saddle's lowest, with those under 50 cm⁻¹ raised to that, and ideal gases with their full entropy. There's no tunnelling, and equivalent paths count once. Diffusion and a molecule's landing in its adsorbed state are assumed to have no barrier. An atom joins or leaves a solid, with no barrier, as a bare adatom. On a flat face a lone one usually lies well above the solid, so the last ligand may leave more easily at a real step or island. A metal atom can also do so with one of the face's O, as at a kink, and in a further run with one halogen. Either can give etching, which may or may not be real. Where DFT's layers of a compound film's own elements, or of Al or Zn, gather into islands, atoms also pass straight between those and the solids, which can speed etching as well as growth, though a step's values are a lone adatom's. Other atoms first have to leave theirs.", "simulation": "Our own mean-field rate equations, with 15 sites a nm² and nothing fitted to measurements, ran from the clean face for up to 100 cycles. Residues can go on building up for thousands, so even a growth that isn't marked as still changing may later fall, or stop. By-products never return, one with a metal, Si or B but no C or H leaves no faster than its vapour pressure in that functional allows (where it isn't also a reactant, and the calculated solids and 100 Pa of O2 can make it up; RPBE's is often many powers of ten above the others', and can give false etching), and the face keeps its structure. In a cycle, residues stay on top and block the face, and a solid that their chemical potentials favour is only noted. The precursor was also run by itself, on the steps that all its cycles on this face share, and once more with its metal's carbides, nitrides, oxides and phosphides free to grow and one atomic layer of the film within reach. Any carbon of its own can also become graphite, with no barrier, in a third such run, and in no other. In those three its own O, and its N except on a nitride, are crowded as its other fragments are. No other solid has a surface of its own, so the model can miss the growth of an oxide that ends a real window. The cycles ended sooner only where they repeated exactly, or were very slow to integrate. Any others are marked as still changing if their deposit varied by over 5% plus 0.005 atoms a nm² in the last 30, unless they swing. A swing's mean can depend on the time steps. The metal and each calculated compound of the film's two elements can grow, with no barrier to nucleation or to mixing, though a bare metal atom reaches a compound only through its pure solid, and one atomic layer of the earlier film can react in each cycle, or in the whole of a reactant's run by itself. Many windows rest on that depth. Bare foreign adatoms that are under 1e-20 a site name no solid, unless the face also holds islands of them, or bare carbon chains.", "crowding": "A fragment's binding weakens as in DFT's layers of it, or of one with the same two or more atoms other than H, and steeply beyond the densest, which a small cell can make too sharp for a large ligand. Any other, and NH3, is raised by the layer's spreading pressure times its van der Waals footprint, and if it's volatile by at most its binding. Any attraction in DFT's layers is left out, unless single atoms gather into islands. A gas with a calculated vapour pressure counts as volatile above 1e-4 Pa, a sharp switch that can itself start or stop the growth. Only this cycle's own layers lend their curves, so another cycle on this face may crowd the same fragment differently. A molecule that may lie on top of the layer takes almost no room, so one that evaporates slowly can pile up past a layer. A metal complex's saddle is raised as its reactants are, and any other by the mean of its two sides. There are no hydrogen bonds between unlike species, so NH3 and H2O are hindered too much. In 5678 of our rev-vdW-DF2 calculations of a fragment or a saddle in a layer of another, made after this rule was chosen, the mean rise was 0.52 eV, and 0.80 eV by this rule, whose mean error was 0.50 eV (77% of the rises' mean size). 40% of those layers were of O, CO, Cl or F, and 75% on pure metals. A full layer can jam, since a step's products need their whole size in it, which can give a false lack of growth. Growth can be very sensitive to those sizes: making one residue 7% smaller cut one cycle's a hundredfold, and giving fragments that differ only in H their own sizes, in place of one, moved some onsets by over 200 K, in several functionals alike. The model also assumes that H crowds only H, that bare metal atoms crowd only each other, that a co-reactant's own O, N, halogen, Si, B, Al or Zn species crowd only each other (but for O beside a halide or oxide precursor), and that all the rest crowd each other. In DFT's layers those groups do crowd each other. The assumption stands in for a real layer's defects and for reactions on top of it, so the groups' amounts can add up to more than a real face holds. One further run has a single group. Where a layer was calculated in two cells, and its lone fragment binds more strongly in the wider one than in the narrower, that gain is left out, as is any smaller repulsion."}, "checks_against_measurements": ["This model missed our pass mark against published processes (70% of each outcome right, and temperatures within 50 K, better than guessing their median and 75% in order). So did an earlier version, whose cases guided its changes. It ran at its own doses, on flat faces, and is fitted to no case, but wasn't built blind to any. Growth counted, self-limited or not, at any temperature that the paper tried, unless one foreign solid stayed favoured. The figures are rev-vdW-DF2's. Its new cases are too few for a pass. Of 6 processes that grew the metal, it grew it in 3, but all of those are just old cases with one more dose. In 6 that grew an oxide or a nitride, it grew no metal, but nothing else either. For 7 precursors, its temperatures of decomposition were a mean 219 K from the published ones (42% of the absolute temperature; +162 K with its sign), or 120 K (23%; +40 K) if their carbon can become graphite, against 85 K for guessing their median. Many of the published ones are only upper bounds, and one is disputed. On the old cases, which are no test of the changes, it grew the metal in 19 of the 24 that did (RPBE in 4, and rev-vdW-DF2 in 2 if every adsorbate crowds every other), and wrongly in 3 of the 11 that didn't. It was off by 78 K (16%; +58 K) in 18 lowest reported temperatures of growth, against 47 K for guessing, and by 267 K (50%; +255 K) in 8 of decomposition, or 126 K (24%; +37 K) with graphite, against 86 K. Temperatures outside 50 to 650 °C count as those ends, and without graphite 9 of the 15 precursors didn't decompose below 650 °C. Most of the processes that grew the metal burn the ligands of Ru, Rh or Ir, and none confirms the model's growth from a chloride, or of a silicide or an aluminide.", "The model also missed our pass mark on published processes for Co, Cu, Ni, Pt, W and four nitrides, with no silicide or aluminide among them. They were listed beforehand, but the model was then changed after runs on closely related cycles, and a few weren't calculated. In rev-vdW-DF2 it grew the metal in 13 of 15 that did (7 if every adsorbate crowds every other, and 4 in RPBE), though two of those were only a Cu precursor's own decomposition. The count stayed at 13 until more of nitrogen's steps were added, which made it 14, but that came after these results had been seen, so the gain is no test. It grew the metal in just 2 of 12 more that had been set aside as poorer tests. It grew a conducting nitride in 2 of 10 that did, and only from 450 °C. Of 28 that gave an oxide, another nitride or nothing, it wrongly grew the conductor in 11 (4 with that crowding), and nothing in 14. With O₂ or O₃ as the only co-reactant, all 12 processes of Co, Cu, Ni and W really gave oxides, but it gave the metal in 7. It was off by a mean 122 K (23% of the absolute temperature; +89 K with its sign) in 11 lowest reported temperatures of growth, most of all on the nitrides, against 79 K for guessing their median. In 11 temperatures of decomposition, many only bounds and none on Cu or Ni, it was off by 264 K (51%; +264 K), or 135 K (26%; +84 K) with graphite, against 66 K. Those figures count as 650 °C the 2 that didn't grow below that, and the 7 that didn't decompose (1 with graphite).", "Against the tabulated enthalpies of 26 whole reactions of 12 precursors (halides, carbonyls and RuO₄), for each molecule of precursor, the mean absolute error was 1.57 eV (47% of the mean size) in rev-vdW-DF2, 1.59 (47%) in r²SCAN+rVV10, 1.94 (57%) in optB88-vdW and 1.76 (52%) in RPBE. Every one was too far uphill in every method, so the methods' spread doesn't show this error. VASP repeated three of them in all but RPBE, and was a further 0.05 to 0.36 eV uphill (2% to 13% of the error). In rev-vdW-DF2, 93 differences between them of over 0.3 eV (5.1 on average) were 15% off, and 95% had the right sign. So rev-vdW-DF2 missed our pass mark (0.5 eV and 15%). For 3 that burn two precursors' ligands, the mean absolute error was 5.53 eV (8.9% of the mean size) in rev-vdW-DF2, 4.46 (7.1%) in r²SCAN+rVV10, 5.67 (9.1%) in optB88-vdW and 4.88 (7.8%) in RPBE. So rev-vdW-DF2 missed our pass mark (the same).", "Against 15 barriers of small molecules on Ru, Rh, Ir and NiAl, derived from measurements (three are those of functionals that match molecular beams, one of them RPBE), the mean absolute error was 0.41 eV (46% of the mean size) in rev-vdW-DF2, 0.50 (55%) in r²SCAN+rVV10, 0.35 (39%) in optB88-vdW and 0.16 (18%) in RPBE. On average rev-vdW-DF2 put the 7 from the gas 0.56 eV (77%) too low, the 5 splittings on the surface 0.29 eV (31%) too low and the 3 recombinations 0.28 eV (22%) too high. In rev-vdW-DF2, 29 differences between them of over 0.2 eV (0.87 on average) were 58% off, and 86% had the right sign. So rev-vdW-DF2 missed our pass mark (0.2 eV and 25%, with differences under 50% off and 85% right in sign). RPBE met it. Trends between faces are barely tested. No measured case had a halogen, a precursor or a large ligand, or was on Mo or a silicide.", "Against 9 binding energies of H, O and small molecules on Ru, Rh and Ir, derived from measurements, the mean absolute error was 0.33 eV (29% of the mean size) in rev-vdW-DF2, 0.49 (43%) in r²SCAN+rVV10, 0.33 (29%) in optB88-vdW and 0.29 (25%) in RPBE. In rev-vdW-DF2, all of them were too strong. RPBE's error is mostly that of NH₃ and two alkanes, which it binds too weakly or not at all. In rev-vdW-DF2, 7 differences between them of over 0.2 eV (0.61 on average) were 25% off, and 100% had the right sign. So rev-vdW-DF2 missed our pass mark (0.2 eV and 25%, with differences under 50% off and 85% right in sign). Trends between faces are barely tested. No measured case had a halogen, a precursor or a large ligand, or was on Mo or a compound."], "this_network": {"fragments": 73, "steps": {"with a saddle": 121, "with no saddle on their lowest proposed path": 2, "with an estimated top": 8}, "layers": 14}, "how_steps_are_given": "Each functional's list is the reaction energy and the barrier (electronic, in eV), and log10 of the rate constant per second at 200, 300 and 400 °C. All are for the bare face, and count from reactants that lie apart, so crowding changes them. A rate is the constant times each reactant's coverage, and a landing's is for one site at its dose's pressure. The bonds and the prefactor are rev-vdW-DF2's, and the prefactor goes with the electronic barrier at 300 °C. The lists of fastest steps rank only scissions, chosen transfers and desorption, and not additions or most other reverse steps, which may be faster.", "cycle": {"simulation": "rev-vdW-DF2's at 525 °C", "outcome": "self-limited growth, off the film's composition", "its last cycle's balance for each Hf atom, to two figures, without traces but with side reactions, which an endless supply of gas can make huge": "Hf(CH3)2Cp2(g) + 3.8e+07 N2H4(g) → 0.32 Hf3N4(s) + 0.03 HfN(s) + 1.9 CpH(g) + 0.48 C2H4(g) + 0.32 C2H2(g) + 4.3 NHNH(g) + 0.094 HCN(g) + 4.1e+06 H2(g) + 1.4e+07 N2(g) + 0.053 CH3(g) + 0.59 CH4(g) + 4.7e+07 NH3(g)", "route": "One closed route along that cycle's net flows, for one unit of Hf3N4. Others run beside it, so its net reaction needn't be the balance.", "net": {"reaction": "3 Hf(CH3)2Cp2(g) + 21/4 N2H4(g) → Hf3N4(s) + 6 CpH(g) + 3/2 H2(g) + 9/4 N2(g) + 6 CH4(g) + 2 NH3(g)", "electronic energy, and free energy at 200, 300 and 400 °C with each gas at 1 bar, in eV": {"rev-vdW-DF2": [-11.64, -18.71, -19.93, -21.14], "r²SCAN+rVV10": [-11.5, -18.57, -19.79, -21.0], "optB88-vdW": [-12.02, -19.09, -20.32, -21.52], "RPBE": [-11.87, -18.94, -20.16, -21.37]}, "agreement": "The functionals agree on the sign at 300 °C, where they differ by up to 0.53 eV, or 3% of its mean size."}, "doses": [{"dose": "Hf(CH3)2Cp2", "sum": "3 Hf(CH3)2Cp2(g) → 3 Hf(cyclo[CCHCHCHCH])(CH3)2(Cp)* + 3/2 H2(g)", "steps": [{"step": "Hf(CH3)2Cp2(g) → Hf(CH3)2Cp2*", "times": "3", "rev-vdW-DF2": [-1.07, 0.0, 3.6, 3.6, 3.6], "r²SCAN+rVV10": [-1.33, 0.0, 3.6, 3.6, 3.6], "optB88-vdW": [-1.24, 0.0, 3.6, 3.6, 3.6], "RPBE": [0.2, 0.2, -3.5, -2.9, -2.5]}, {"step": "Hf(CH3)2Cp2* → Hf(cyclo[CCHCHCHCH])(CH3)2(Cp)* + H*", "times": "3", "rev-vdW-DF2": [-1.73, 0.67, 5.8, 6.7, 7.4], "r²SCAN+rVV10": [-2.3, 0.46, 8.0, 8.6, 9.0], "optB88-vdW": [-1.91, 0.63, 6.2, 7.1, 7.7], "RPBE": [-0.59, 0.96, 2.7, 4.1, 5.2], "bonds_at_the_saddle": "C–H 1.32 Å", "log10_prefactor": 12.6}, {"step": "2 H* → H2*", "times": "3/2", "rev-vdW-DF2": [0.57, 1.15, 0.9, 3.0, 4.5], "r²SCAN+rVV10": [0.92, 1.37, -1.5, 1.1, 2.9], "optB88-vdW": [0.73, 1.28, -0.5, 1.8, 3.5], "RPBE": [0.76, 1.35, -1.2, 1.3, 3.0], "bonds_at_the_saddle": "H–H 1.17 Å", "log10_prefactor": 13.1}, {"step": "H2* → H2(g)", "times": "3/2", "rev-vdW-DF2": [0.15, 0.15, 12.4, 12.5, 12.6], "r²SCAN+rVV10": [0.22, 0.22, 11.7, 11.9, 12.1], "optB88-vdW": [0.16, 0.16, 12.3, 12.5, 12.5], "RPBE": [-0.05, 0.0, 13.0, 13.1, 13.1], "log10_prefactor": 13.9}]}, {"dose": "N2H4", "sum": "3 Hf(cyclo[CCHCHCHCH])(CH3)2(Cp)* + 21/4 N2H4(g) → Hf3N4(s) + 6 CpH(g) + 9/4 N2(g) + 6 CH4(g) + 2 NH3(g)", "steps": [{"step": "Hf(cyclo[CCHCHCHCH])(CH3)2(Cp)* → Hf(CH3)2(Cp)* + cyclo[CCHCHCHCH]*", "times": "3", "rev-vdW-DF2": [0.36, 2.39, -12.5, -8.1, -5.0], "r²SCAN+rVV10": [0.31, 2.56, -14.3, -9.5, -6.2], "optB88-vdW": [0.35, 2.37, -12.3, -7.9, -4.8], "RPBE": [0.12, 1.93, -7.6, -4.0, -1.5], "bonds_at_the_saddle": "Hf–C 2.46 Å", "log10_prefactor": 13.0}, {"step": "Hf(CH3)2(Cp)* → Hf(CH3)(Cp)* + CH3*", "times": "3", "rev-vdW-DF2": [0.25, 0.74, 5.0, 6.3, 7.2], "r²SCAN+rVV10": [0.11, 0.67, 5.6, 6.8, 7.7], "optB88-vdW": [0.16, 0.66, 5.8, 7.0, 7.8], "RPBE": [-0.03, 0.72, 5.1, 6.4, 7.3], "bonds_at_the_saddle": "Hf–C 3.45 Å", "log10_prefactor": 12.8}, {"step": "Hf(CH3)(Cp)* → Hf(Cp)* + CH3*", "times": "3", "rev-vdW-DF2": [0.84, 1.29, -1.1, 1.3, 3.0], "r²SCAN+rVV10": [0.7, 1.21, -0.3, 2.0, 3.6], "optB88-vdW": [0.73, 1.21, -0.3, 2.0, 3.6], "RPBE": [0.21, 0.94, 2.6, 4.4, 5.7], "bonds_at_the_saddle": "Hf–C 3.87 Å", "log10_prefactor": 12.7}, {"step": "N2H4(g) → N2H4*", "times": "21/4", "rev-vdW-DF2": [-1.44, 0.0, 5.2, 5.1, 5.1], "r²SCAN+rVV10": [-1.6, 0.0, 5.2, 5.1, 5.1], "optB88-vdW": [-1.5, 0.0, 5.2, 5.1, 5.1], "RPBE": [-0.61, 0.0, 5.2, 5.1, 5.1]}, {"step": "N2H4* → NH2NH* + H*", "times": "21/4", "rev-vdW-DF2": [-0.71, 0.67, 7.0, 8.0, 8.7], "r²SCAN+rVV10": [-1.02, 0.65, 7.3, 8.2, 8.9], "optB88-vdW": [-0.89, 0.71, 6.6, 7.7, 8.4], "RPBE": [-0.9, 0.72, 6.5, 7.6, 8.4], "bonds_at_the_saddle": "N–H 1.39 Å", "log10_prefactor": 13.9}, {"step": "NH2NH* → NHNH* + H*", "times": "9/4", "rev-vdW-DF2": [-0.29, 1.02, 3.6, 5.1, 6.3], "r²SCAN+rVV10": [-0.49, 1.08, 2.9, 4.6, 5.8], "optB88-vdW": [-0.43, 0.99, 3.8, 5.3, 6.4], "RPBE": [-0.38, 1.09, 2.8, 4.5, 5.7], "bonds_at_the_saddle": "N–H 1.54 Å", "log10_prefactor": 14.1}, {"step": "NH2NH* → NH2* + NH*", "times": "3", "rev-vdW-DF2": [-1.36, 0.67, 7.0, 8.2, 9.0], "r²SCAN+rVV10": [-1.69, 0.71, 6.6, 7.8, 8.7], "optB88-vdW": [-1.54, 0.59, 7.9, 8.9, 9.6], "RPBE": [-1.55, 0.64, 7.4, 8.5, 9.3], "bonds_at_the_saddle": "N–N 1.89 Å", "log10_prefactor": 14.1}, {"step": "NHNH* → NHN* + H*", "times": "9/4", "rev-vdW-DF2": [0.34, 1.3, 0.6, 2.8, 4.3], "r²SCAN+rVV10": [0.17, 1.33, 0.3, 2.5, 4.1], "optB88-vdW": [0.23, 1.3, 0.7, 2.8, 4.4], "RPBE": [0.28, 1.33, 0.4, 2.6, 4.1], "bonds_at_the_saddle": "N–H 1.61 Å", "log10_prefactor": 14.2}, {"step": "NHN* → N2* + H*", "times": "9/4", "rev-vdW-DF2": [-0.25, 0.89, 5.3, 6.6, 7.6], "r²SCAN+rVV10": [-0.19, 0.91, 5.1, 6.5, 7.5], "optB88-vdW": [-0.29, 0.9, 5.2, 6.6, 7.5], "RPBE": [-0.56, 0.93, 4.9, 6.3, 7.3], "bonds_at_the_saddle": "N–H 1.42 Å", "log10_prefactor": 14.5}, {"step": "N2* → N2(g)", "times": "9/4", "rev-vdW-DF2": [0.69, 0.69, 8.0, 9.2, 9.9], "r²SCAN+rVV10": [0.78, 0.78, 7.1, 8.4, 9.3], "optB88-vdW": [0.75, 0.75, 7.4, 8.7, 9.5], "RPBE": [0.34, 0.34, 11.7, 12.2, 12.5], "log10_prefactor": 15.2}, {"step": "2 NH2* → NH3* + NH*", "rev-vdW-DF2": [1.08, 1.08, 3.5, 5.6, 7.1], "r²SCAN+rVV10": [1.15, 1.15, 2.7, 5.0, 6.6], "optB88-vdW": [1.06, 1.06, 3.7, 5.8, 7.3], "RPBE": [0.8, 0.8, 6.5, 8.1, 9.2], "bonds_at_the_saddle": "N–H 1.41 Å, N–H 1.25 Å", "log10_prefactor": 15.1}, {"step": "Hf(Cp)* + NH* → HfCp(NH)*", "times": "3", "rev-vdW-DF2": [-2.1, 0.31, 9.0, 9.6, 10.0], "r²SCAN+rVV10": [-1.97, 0.43, 7.8, 8.6, 9.1], "optB88-vdW": [-2.0, 0.36, 8.5, 9.1, 9.6], "RPBE": [-1.51, 0.6, 5.9, 7.0, 7.8], "bonds_at_the_saddle": "Hf–N 3.17 Å", "log10_prefactor": 12.3}, {"step": "HfCp(NH)* → HfCpN* + H*", "times": "3", "rev-vdW-DF2": [0.54, 1.02, 2.8, 4.5, 5.7], "r²SCAN+rVV10": [0.34, 1.03, 2.7, 4.4, 5.6], "optB88-vdW": [0.4, 1.04, 2.5, 4.3, 5.5], "RPBE": [0.43, 1.07, 2.3, 4.1, 5.3], "bonds_at_the_saddle": "N–H 1.46 Å", "log10_prefactor": 13.5}, {"step": "HfCpN* → HfN* + (Cp)*", "times": "3", "note": "Its top is the highest of several saddles.", "rev-vdW-DF2": [0.52, 0.86, 3.8, 5.3, 6.4], "r²SCAN+rVV10": [0.59, 0.92, 3.3, 4.9, 6.0], "optB88-vdW": [0.46, 0.82, 4.3, 5.8, 6.8], "RPBE": [0.77, 1.25, -0.3, 1.9, 3.5], "bonds_at_the_saddle": "Hf–C 2.98 Å", "log10_prefactor": 12.9}, {"step": "cyclo[CCHCHCHCH]* + H* → (Cp)*", "times": "3", "rev-vdW-DF2": [-0.37, 1.23, -0.8, 1.6, 3.2], "r²SCAN+rVV10": [-0.07, 1.41, -2.7, 0.0, 1.9], "optB88-vdW": [-0.23, 1.33, -1.8, 0.7, 2.5], "RPBE": [-0.3, 1.27, -1.2, 1.2, 2.9], "bonds_at_the_saddle": "C–H 1.68 Å", "log10_prefactor": 12.4}, {"step": "(Cp)* + H* → CpH*", "times": "6", "rev-vdW-DF2": [0.61, 1.42, -2.8, -0.2, 1.7], "r²SCAN+rVV10": [0.62, 1.52, -3.9, -1.1, 0.9], "optB88-vdW": [0.63, 1.44, -3.0, -0.4, 1.5], "RPBE": [0.65, 1.5, -3.7, -0.9, 1.0], "bonds_at_the_saddle": "C–H 1.68 Å", "log10_prefactor": 12.3}, {"step": "CpH* → CpH(g)", "times": "6", "rev-vdW-DF2": [1.72, 1.72, -0.3, 2.8, 5.0], "r²SCAN+rVV10": [2.26, 2.26, -6.1, -1.9, 1.0], "optB88-vdW": [1.93, 1.93, -2.5, 1.0, 3.5], "RPBE": [0.63, 0.63, 11.4, 12.5, 13.1], "log10_prefactor": 18.0}, {"step": "HfN* → HfN(s), as at a kink, with no saddle by assumption", "times": "3", "reaction_energy_eV": {"rev-vdW-DF2": -3.27, "r²SCAN+rVV10": -3.31, "optB88-vdW": -3.12, "RPBE": -2.89}}, {"step": "CH3* + H* → CH4*", "times": "6", "rev-vdW-DF2": [0.18, 1.49, -3.7, -0.9, 1.1], "r²SCAN+rVV10": [0.5, 1.78, -6.8, -3.5, -1.1], "optB88-vdW": [0.34, 1.65, -5.4, -2.3, -0.1], "RPBE": [0.3, 1.73, -6.2, -3.0, -0.7], "bonds_at_the_saddle": "C–H 1.57 Å", "log10_prefactor": 12.2}, {"step": "NH2* + NH* → NH3* + N*", "rev-vdW-DF2": [1.4, 1.4, -1.7, 1.1, 3.0], "r²SCAN+rVV10": [1.51, 1.51, -2.9, 0.1, 2.2], "optB88-vdW": [1.45, 1.45, -2.3, 0.6, 2.6], "RPBE": [1.52, 1.52, -2.9, 0.0, 2.1], "bonds_at_the_saddle": "N–H 1.44 Å, N–H 1.26 Å", "log10_prefactor": 13.4}, {"step": "3 HfN(s) + N* → Hf3N4(s)", "reaction_energy_eV": {"rev-vdW-DF2": -1.29, "r²SCAN+rVV10": -1.35, "optB88-vdW": -1.24, "RPBE": -0.97}}, {"step": "CH4* → CH4(g)", "times": "6", "rev-vdW-DF2": [0.21, 0.21, 11.9, 12.1, 12.2], "r²SCAN+rVV10": [0.29, 0.29, 11.0, 11.4, 11.6], "optB88-vdW": [0.25, 0.25, 11.5, 11.8, 11.9], "RPBE": [-0.14, 0.0, 13.0, 13.1, 13.1], "log10_prefactor": 13.9}, {"step": "NH3* → NH3(g)", "times": "2", "rev-vdW-DF2": [1.07, 1.07, 4.5, 6.3, 7.5], "r²SCAN+rVV10": [1.17, 1.17, 3.4, 5.4, 6.7], "optB88-vdW": [1.11, 1.11, 4.1, 5.9, 7.2], "RPBE": [0.59, 0.59, 9.6, 10.5, 11.1], "log10_prefactor": 15.7}]}]}, "competing_reactions": {"fastest_steps_of_each_reactant_and_ligand": {"Hf(CH3)2Cp2*": [{"step": "Hf(CH3)2Cp2* → Hf(CH3)2Cp2(g)", "rev-vdW-DF2": [1.07, 1.07, 6.6, 8.5, 9.7], "r²SCAN+rVV10": [1.33, 1.33, 3.9, 6.2, 7.8], "optB88-vdW": [1.24, 1.24, 4.8, 7.0, 8.5], "RPBE": [-0.2, 0.0, 13.0, 13.1, 13.1], "log10_prefactor": 17.9}, {"step": "Hf(CH3)2Cp2* → Hf(cyclo[CCHCHCHCH])(CH3)2(Cp)* + H*", "values": "as above"}, {"step": "Hf(CH3)2Cp2* → Hf(CH3)Cp2* + CH3*", "rev-vdW-DF2": [0.74, 4.5, 5.8, 6.7], "r²SCAN+rVV10": [-1.09, 0.6, 6.0, 7.0, 7.7], "optB88-vdW": [-0.81, 0.66, 5.3, 6.4, 7.2], "RPBE": [0.09, 1.13, 0.3, 2.3, 3.7], "bonds_at_the_saddle": "Hf–C 3.04 Å", "log10_prefactor": 12.3}], "N2H4*": [{"step": "N2H4* → 2 NH2*", "rev-vdW-DF2": [-2.72, 0.23, 11.7, 12.0, 12.2], "r²SCAN+rVV10": [-3.13, 0.28, 11.2, 11.6, 11.9], "optB88-vdW": [-2.89, 0.19, 12.2, 12.4, 12.6], "RPBE": [-2.78, 0.22, 11.8, 12.1, 12.3], "bonds_at_the_saddle": "N–N 1.69 Å", "log10_prefactor": 14.0}, {"step": "N2H4* → NH2NH* + H*", "values": "as above"}, {"step": "N2H4* → N2H4(g)", "rev-vdW-DF2": [1.44, 1.44, 2.5, 5.0, 6.8], "r²SCAN+rVV10": [1.6, 1.6, 0.9, 3.7, 5.6], "optB88-vdW": [1.5, 1.5, 2.0, 4.6, 6.4], "RPBE": [0.61, 0.61, 11.4, 12.4, 13.0], "log10_prefactor": 17.7}], "CH3*": [{"step": "CH3* → CH2* + H*", "rev-vdW-DF2": [0.74, 1.55, -3.0, -0.3, 1.5], "r²SCAN+rVV10": [0.5, 1.54, -2.9, -0.3, 1.6], "optB88-vdW": [0.63, 1.49, -2.4, 0.1, 1.9], "RPBE": [0.82, 1.69, -4.5, -1.6, 0.5], "bonds_at_the_saddle": "C–H 1.92 Å", "log10_prefactor": 13.3}, {"step": "CH3* → CH3(g)", "rev-vdW-DF2": [2.48, 2.48, -10.1, -5.7, -2.7], "r²SCAN+rVV10": [2.57, 2.57, -11.0, -6.5, -3.3], "optB88-vdW": [2.55, 2.55, -10.9, -6.4, -3.2], "RPBE": [2.18, 2.18, -6.9, -3.1, -0.4], "log10_prefactor": 16.1}], "(Cp)*": [{"step": "(Cp)* → cyclo[CCHCHCHCH]* + H*", "rev-vdW-DF2": [0.37, 1.6, -3.6, -0.8, 1.1], "r²SCAN+rVV10": [0.07, 1.48, -2.3, 0.2, 2.0], "optB88-vdW": [0.23, 1.56, -3.1, -0.5, 1.4], "RPBE": [0.3, 1.57, -3.2, -0.5, 1.3], "bonds_at_the_saddle": "C–H 1.68 Å", "log10_prefactor": 13.2}]}, "the_precursor_alone": {"about": "One dose and purge of the precursor on the clean face at 400 °C, in rev-vdW-DF2's simulation.", "gases_given_off_less_taken_up_per_nm2": {"Hf(CH3)2Cp2(g)": -1.4, "H2(g)": 1.0, "C2H4(g)": 0.21, "C2H2(g)": 0.0052}, "left_on_each_nm2": {"Hf(cyclo[CCHCHCHCH])(CH3)2(Cp)*": 1.2, "Hf(cyclo[CCHCHCHCH])(Cp)*": 0.14, "cyclo[CCHCHCHCH]*": 0.11, "Hf(cyclo[CCHCHCHCH])*": 0.08}, "one_of_its_routes": "Hf(CH3)2Cp2(g) → Hf(cyclo[CCHCHCHCH])(CH3)2(Cp)* + 1/2 H2(g)", "steps": [{"step": "Hf(CH3)2Cp2(g) → Hf(CH3)2Cp2*", "values": "as above"}, {"step": "Hf(CH3)2Cp2* → Hf(cyclo[CCHCHCHCH])(CH3)2(Cp)* + H*", "values": "as above"}, {"step": "2 H* → H2*", "times": "1/2", "values": "as above"}, {"step": "H2* → H2(g)", "times": "1/2", "values": "as above"}]}, "by_thermodynamics": {"about": "Each reactant's most favourable overall reaction by itself or with the film, whatever its rate, among the calculated solids and this network's gases, by rev-vdW-DF2's free energy at 300 °C.", "Hf(CH3)2Cp2": {"reaction": "Hf(CH3)2Cp2(g) → HfC(s) + 7 C(s) + 4 CH4(g)", "electronic energy, and free energy at 200, 300 and 400 °C with each gas at 1 bar, in eV": {"rev-vdW-DF2": [-5.09, -6.79, -7.11, -7.41], "r²SCAN+rVV10": [-5.17, -6.86, -7.19, -7.49], "optB88-vdW": [-5.1, -6.8, -7.12, -7.43], "RPBE": [-4.22, -5.92, -6.24, -6.54]}, "agreement": "The functionals agree on the sign at 300 °C, where they differ by up to 0.95 eV, or 14% of its mean size."}, "N2H4": {"reaction": "6 HfN(s) + N2H4(g) → 2 Hf3N4(s) + 2 H2(g)", "electronic energy, and free energy at 200, 300 and 400 °C with each gas at 1 bar, in eV": {"rev-vdW-DF2": [-2.04, -2.77, -2.83, -2.89], "r²SCAN+rVV10": [-2.75, -3.48, -3.53, -3.6], "optB88-vdW": [-2.42, -3.15, -3.21, -3.27], "RPBE": [-1.13, -1.86, -1.92, -1.98]}, "agreement": "The functionals agree on the sign at 300 °C, where they differ by up to 1.61 eV, or 56% of its mean size."}}, "decomposition_in_the_gas": {"method": "Single points in Gaussian bases in our DFT code, on PBE0-D3(BJ) structures, for the single steps that a search with the learned potential OrbMol-v2 found likeliest. Saddles have transition-state theory's rates, and bonds that break without one a ceiling, from rejoining at every collision. The rates are for 10 Pa of the vapour in 100 Pa of N2, and are forward ones alone, so less is lost where the products rejoin. Surfaces, chains and routes of several steps aren't counted, and can be far faster. Against 5 measured rates of silanes' and aluminium alkyls' eliminations at high pressure, the rates were off by a mean factor of 18.1 in ωB97M-V, 19.8 in PBE0-D3(BJ) and 86.0 in r²SCAN-D4. As free-energy barriers, in ωB97M-V, 8 differences between them of over 0.2 eV (0.68 on average) were 29% off, and 100% had the right sign. So ωB97M-V missed our pass mark (tenfold, with differences under 50% off and 85% right in sign). No transition metal's rate was checked, nor the slowing at low pressure. These rates aren't in the simulation.", "Hf(CH3)2Cp2": {"fastest_at_400_°C": "Hf(CH3)2Cp2 → Hf(CH2)Cp2 + CH4", "doubts": ["Some of these results are doubtful; see the notes after them."], "log10 of the calculated channels' forward rate per second at 200, 300 and 400 °C": {"ωB97M-V": [-8.7, -5.0, -2.4], "PBE0-D3(BJ)": [-6.5, -3.2, -0.9], "r²SCAN-D4": [-5.9, -2.7, -0.5], "ωB97M(2)": [-7.1, -3.7, -1.3]}, "notes_on_the_results": {"doubts": ["The total lacks Hf(CH3)2Cp2 → HfCp2 + C2H6, which has no rate but may be faster."]}}, "N2H4": {"fastest_at_400_°C": "N2H4 → 2 NH2", "doubts": ["The total lacks N2H4 → NHNH + H2, which has no rate but may be faster."], "log10 of a ceiling on the calculated channels' forward rate per second at 200, 300 and 400 °C": {"ωB97M-V": [-16.7, -11.6, -8.0], "PBE0-D3(BJ)": [-16.1, -11.1, -7.6], "r²SCAN-D4": [-13.5, -9.0, -5.9], "ωB97M(2)": [-16.8, -11.7, -8.1], "CCSD(T)": [-15.6, -10.7, -7.3]}}}}, "simulated_growth": {"about": "Simulated every 25 °C. Growth is the metal's atoms a nm² in the last cycle, and counts from 0.15. It's unlimited, as in chemical vapour deposition, if it's over 30 or if a dose of the precursor by itself still deposits over a quarter as much after 200 to 1,900 s of it, on the shared steps, which lack any traps or routes that this cycle's add. That deposit may then still be changing, by tenfold or more. What one reactant deposits otherwise is named at about that share, and etching is a net loss of the metal. Such rates assume an endless supply of gas. Self-limited growth needn't be saturated, since the cycle may clear the residues that stop a reactant by itself. A window is where growth is self-limited, the metal's share of the deposit is within 9 at.% of the film's, the precursor doesn't go on depositing with its residues, and no foreign solid is named. One is named only if it's favoured at the end of every dose (in unlimited growth, of the precursor's), among the elements and the incomplete set of compounds, nearly all binary, that were calculated. The face also has to hold over one atom a nm² of each of its foreign elements, even if only in whole ligands, so a solid may be favoured within a window too. Of several, the one that gains most for each of its atoms is named, though another may be more stable. Here a deposit with over 7 N for 6 Hf is off the film's composition too, since Hf3N4 would otherwise count as HfN. Wherever growth passed those tests as self-limited, up to five cycles were also run with the precursor's dose 100 times as long, and likewise with that of any co-reactant with Al or Zn. The precursor's part of a deposit is its metal, and that co-reactant's is all the rest. Unless that part was then under 4.5 atoms a nm², or under 7.5 times the usual growth, whole runs followed with the dose 10 and 100 times as long, and one that swings gives its mean. A rise from one length to the next is steep if each usual dose's length adds over 0.15 atoms a nm², and over a quarter of the usual growth. Growth doesn't count as self-limited where that part passes 45 atoms a nm² (80 for the precursor on a metal, with a co-reactant of Si or B, or with one of Al or Zn where the precursor alone deposits under 0.15) with or after a steep rise, even if it then levels off. Where the hundredfold dose gave under 45, but over 13.5 and over 22.5 times the usual growth, a dose 1,000 times as long was run too, which counts only if its own rise is steep. All those runs start from the clean face, which a longer dose can poison sooner, so a rise can be missed. The amounts are given up to 400 °C, and not for the further runs. All four functionals put every checked deposition from a halide, a carbonyl or RuO4 too far uphill, by about half of its enthalpy's mean size, so a lack of growth, or etching, may be false even where they agree.", "doubt": "On a nitride the model has only some of the states through which a real cycle may run, and the metal has to lose its halogens and organic ligands before it joins the film. That can decide the outcome, so a lack of growth may be false. In rev-vdW-DF2 a deposit of another composition grows at 525 to 650 °C, which doesn't count as the film. At 525 °C the solids gain 1.3 N for each Hf. Any metal from the precursor by itself grows at this compound face's rates, though it would soon cover the face, so such growth may be false. The precursor's carbon has no sink in the model's main runs, so any that stays shuts the face, and limits the growth by assumption. A lack of deposition by the precursor alone, or a window's upper end, is therefore no sign that it's stable. In the other limit, if its carbon can also become graphite with no barrier, which may be too easy, the precursor alone first goes on depositing at 550 °C in rev-vdW-DF2. Only bare C atoms and chains become graphite, so any other fragments can jam the face, and delay that by over 100 K. Near or below the simulated amounts of NH2*, DFT's layers rebuild the face or react, so their saturation is unsure, and a real face may go on reacting.", "rev-vdW-DF2": {"outcomes": {"50 °C": "no growth of HfN", "75 to 300 °C": "no growth of HfN, with solid C favoured", "325 to 500 °C": "no growth of HfN", "525 to 600 °C": "self-limited growth, off the film's composition", "625 °C": "self-limited growth, off the film's composition; the precursor by itself deposits more if its residues can form HfC", "650 °C": "unlimited growth, off the film's composition, with solid C favoured; the precursor by itself deposits more if its residues can form HfC"}, "°C": [100, 150, 200, 250, 300, 350, 400], "Hf in a cycle": [0, 0, 0, 0, 0, 0, 0], "N in a cycle": [0, 0, 0, 0, 0, 0, 0], "Hf from the precursor alone, with no sink for its carbon": [0, 0, 0, 0, 0, 0, 0], "Hf from the precursor alone, if its residues can form solids, and its carbon graphite, with no barrier": [0, 0, 0, 0, 0, 0, 0], "C left in broken ligands by its first dose": [7.1, 7.0, 7.0, 6.9, 6.9, 7.1, 7.7], "at_400_°C_where_the_cycles_give_no_growth": {"left_on_each_nm2": {"Hf(cyclo[CCHCHCHCH])(CH3)2(Cp)*": 1.4}, "most_limiting_step": "Hf(cyclo[CCHCHCHCH])(CH3)2(Cp)* → Hf(CH3)2(Cp)* + cyclo[CCHCHCHCH]*, in the dose and purge of N2H4. Its barrier on the bare face is 2.39 eV. Made ten times faster both ways, it raises the growth a few cycles later from 0.00085 to 0.0043, the most of 57 tried that pile up no residue. Over the last 20 of 200 more cycles the mean growth is 0.0043 with that haste, and 0.00085 without."}}, "r²SCAN+rVV10": {"outcomes": {"50 to 100 °C": "no growth of HfN", "125 to 350 °C": "no growth of HfN, with solid C favoured", "375 to 550 °C": "no growth of HfN", "575 to 650 °C": "self-limited growth, off the film's composition"}, "°C": [100, 150, 200, 250, 300, 350, 400], "Hf in a cycle": [0, 0, 0, 0, 0, 0, 0], "N in a cycle": [0, 0, 0, 0, 0, 0, 0], "Hf from the precursor alone, with no sink for its carbon": [0, 0, 0, 0, 0, 0, 0], "Hf from the precursor alone, if its residues can form solids, and its carbon graphite, with no barrier": [0, 0, 0, 0, 0, 0, 0], "C left in broken ligands by its first dose": [7.1, 7.1, 7.1, 7.1, 7.1, 7.3, 7.5], "at_400_°C_where_the_cycles_give_no_growth": {"left_on_each_nm2": {"NH*": 1.5, "Hf(cyclo[CCHCHCHCH])(CH3)2(Cp)*": 1.4, "NH2*": 0.12, "H*": 0.061}, "most_limiting_step": "Hf(CH3)2Cp2* → Hf(CH3)Cp2* + CH3*, in the dose and purge of Hf(CH3)2Cp2. Its barrier on the bare face is 0.60 eV. Made ten times faster both ways, it raises the growth a few cycles later from 0.00022 to 0.0018, the most of 54 tried that pile up no residue. Over the last 20 of 200 more cycles the mean growth is 0.002 with that haste, and 0.00022 without."}}, "optB88-vdW": {"outcomes": {"50 to 75 °C": "no growth of HfN", "100 to 300 °C": "no growth of HfN, with solid C favoured", "325 to 475 °C": "no growth of HfN", "500 to 650 °C": "self-limited growth, off the film's composition"}, "°C": [100, 150, 200, 250, 300, 350, 400], "Hf in a cycle": [0, 0, 0, 0, 0, 0, 0], "N in a cycle": [0, 0, 0, 0, 0, 0, 0], "Hf from the precursor alone, with no sink for its carbon": [0, 0, 0, 0, 0, 0, 0], "Hf from the precursor alone, if its residues can form solids, and its carbon graphite, with no barrier": [0, 0, 0, 0, 0, 0, 0.0071], "C left in broken ligands by its first dose": [7.0, 6.9, 6.8, 6.7, 6.8, 7.6, 8.1], "at_400_°C_where_the_cycles_give_no_growth": {"left_on_each_nm2": {"Hf(cyclo[CCHCHCHCH])(CH3)2(Cp)*": 1.4, "NH*": 0.089}, "most_limiting_step": "Hf(cyclo[CCHCHCHCH])(CH3)2(Cp)* → Hf(CH3)2(Cp)* + cyclo[CCHCHCHCH]*, in the dose and purge of N2H4. Its barrier on the bare face is 2.37 eV. Made ten times faster both ways, it raises the growth a few cycles later from 0.0013 to 0.0067, the most of 57 tried that pile up no residue. Over the last 20 of 200 more cycles the mean growth is 0.0072 with that haste, and 0.0013 without."}}, "RPBE": {"outcomes": {"50 to 650 °C": "no growth of HfN"}, "°C": [100, 150, 200, 250, 300, 350, 400], "Hf in a cycle": [0, 0, 0, 0, 0, 0, 0], "N in a cycle": [0, 0, 0, 0, 0, 0, 0], "Hf from the precursor alone, with no sink for its carbon": [0, 0, 0, 0, 0, 0, 0], "Hf from the precursor alone, if its residues can form solids, and its carbon graphite, with no barrier": [0, 0, 0, 0, 0, 0, 0], "C left in broken ligands by its first dose": [0, 0, 0, 0, 0, 0, 0], "at_400_°C_where_the_cycles_give_no_growth": {"left_on_each_nm2": {"NH*": 0.51}}}, "rev-vdW-DF2, if every adsorbate crowds every other": {"50 to 125 °C": "no growth of HfN", "150 to 225 °C": "no growth of HfN, with solid C favoured", "250 to 325 °C": "no growth of HfN", "350 to 575 °C": "self-limited growth, off the film's composition", "600 to 650 °C": "unlimited growth, off the film's composition, with solid C favoured; the precursor by itself deposits more if its residues can form HfC"}}, "one_simulated_cycle": {"about": "Cycle 11 of rev-vdW-DF2's simulation at 525 °C, on each nm². Only the largest amounts are given.", "doses": [{"dose": "Hf(CH3)2Cp2", "gases_given_off_less_taken_up": {"H2(g)": 0.54, "Hf(CH3)2Cp2(g)": -0.32, "C2H2(g)": 0.068, "C2H4(g)": 0.012}, "left_after_its_purge": {"Hf(cyclo[CCHCHCHCH])(CH3)2(Cp)*": 1.1, "cyclo[CCHCHCHCH]*": 0.32, "C2*": 0.1}, "change_in_solids": {"HfN(s)": 0.55, "Hf3N4(s)": -0.14}}, {"dose": "N2H4", "gases_given_off_less_taken_up": {"NH3(g)": 12000000, "N2H4(g)": -9100000, "N2(g)": 3400000, "H2(g)": 990000, "NHNH(g)": 1.1, "CpH(g)": 0.46, "CH4(g)": 0.14}, "left_after_its_purge": {"Hf(cyclo[CCHCHCHCH])(CH3)2(Cp)*": 0.97, "cyclo[CCHCHCHCH]*": 0.062}, "change_in_solids": {"HfN(s)": -0.54, "Hf3N4(s)": 0.22}}]}, "simulated_window_up_to_400_°C": {"rev-vdW-DF2": "none", "r²SCAN+rVV10": "none", "optB88-vdW": "none", "RPBE": "none", "agreement": "No functional has one.", "rev-vdW-DF2, if every adsorbate crowds every other": "none"}}